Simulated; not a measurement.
{"formula": "CuAsTe3", "space_group": "Cmc2_1", "property": "phonon spectrum", "method": {"name": "harmonic phonons by finite displacements in r²SCAN+rVV10", "program": "The DFT code for the forces and phonopy 4.13 for the interpolation, with our own scripts for the force constants and sums", "known_error": "In our tests on crystals that r²SCAN makes metals without moments, the entropy at 298 K was typically 2% from the measured one and at worst 13% too low (13 crystals), the highest optical frequency at Γ, without any longitudinal shift, typically 4% and at worst 14% (14), and the zone's boundary wasn't tested."}, "notes": ["The force constants are from frozen waves at 6 distinct wavevectors, on a superlattice that is at least 8 Å across. The softest waves were calculated again with more k-points.", "The band gap in r²SCAN+rVV10 is too small for Born charges, so the LO–TO splitting is left out near Γ, and the top of each band of modes may be too low. So may the highest frequency, and any gap between the bands may be too wide or not be real.", "The sums over the modes are given whether or not the crystal survives to each temperature, and leave out anharmonicity and thermal expansion.", "The k-points can move a metal's low modes far: in our tests a denser mesh raised one by half in one metal, and made a large imaginary one real in another.", "An instability that the Fermi surface causes between the calculated wavevectors could be missed, as could a weak one to a uniform strain.", "The Debye temperature is that of a Debye spectrum with the same mean frequency, and can lie far from the usual one, which rests on the sound waves.", "Wavevectors q are in the reciprocal axes of the conventional cell. After ≡ comes the shortest equivalent one.", "The values leave out spin–orbit coupling.", "The remaining notes are on the crystal's structure and ground state.", "r²SCAN+rVV10 puts Cu's and Ag's filled d levels too high, so such a compound's gap is typically 0.6 to 1.1 eV too narrow, and can close."], "caution": "Some of these results are doubtful; see the notes after them.", "values": {"has_imaginary_modes": false, "highest_frequency_cm-1": 190, "optical_frequencies_at_gamma_cm-1": [19, 30, 42, 46, 47, 68, 69, 73, 86, 94, 99, 103, 105, 114, 116, 120, 128, 153, 155, 167, 169, 171, 171, 175, 175, 180, 190], "frequencies_at_zone_boundary_cm-1": {"q = (1, 0, 0) ≡ (0, 1, 0)": [18, 24, 28, 29, 30, 44, 53, 59, 72, 75, 77, 79, 86, 94, 108, 115, 115, 120, 128, 130, 154, 155, 168, 169, 171, 171, 174, 176, 183, 189], "q = (0, 0, 1/2)": [20, 20, 32, 32, 36, 36, 50, 50, 74, 74, 83, 83, 90, 90, 109, 109, 116, 116, 136, 136, 155, 155, 168, 168, 171, 171, 174, 174, 186, 186], "q = (1, 0, 1/2) ≡ (0, 1, 1/2)": [23, 23, 37, 37, 39, 39, 48, 48, 71, 71, 85, 85, 99, 99, 108, 108, 114, 114, 131, 131, 156, 156, 169, 169, 174, 174, 176, 176, 184, 184], "q = (1/2, 1/2, 0)": [35, 35, 51, 52, 55, 55, 62, 69, 72, 74, 81, 83, 90, 93, 100, 104, 105, 114, 124, 138, 147, 149, 159, 159, 170, 171, 171, 174, 177, 187], "q = (1/2, 1/2, 1/2)": [35, 35, 46, 46, 51, 51, 59, 59, 76, 76, 88, 88, 92, 92, 109, 109, 125, 125, 133, 133, 154, 154, 163, 163, 170, 170, 171, 171, 182, 182]}, "dispersion_cm-1": {"(ζ, 0, 0)": {"ζ = 0": [0, 0, 0, 19, 30, 42, 46, 47, 68, 69, 73, 86, 94, 99, 103, 105, 114, 116, 120, 128, 153, 155, 167, 169, 171, 171, 175, 175, 180, 190], "ζ = 1/2*": [35, 36, 52, 52, 54, 55, 63, 67, 72, 72, 83, 85, 90, 91, 99, 103, 109, 112, 124, 138, 147, 149, 159, 159, 170, 170, 171, 174, 177, 187], "ζ = 1": [18, 24, 28, 29, 30, 44, 53, 59, 72, 75, 77, 79, 86, 94, 108, 115, 115, 120, 128, 130, 154, 155, 168, 169, 171, 171, 174, 176, 183, 189]}, "(0, ζ, 0)": {"ζ = 0": [0, 0, 0, 19, 30, 42, 46, 47, 68, 69, 73, 86, 94, 99, 103, 105, 114, 116, 120, 128, 153, 155, 167, 169, 171, 171, 175, 175, 180, 190], "ζ = 1/2*": [13, 16, 22, 29, 31, 41, 43, 54, 72, 73, 73, 86, 89, 97, 103, 110, 113, 120, 125, 128, 154, 156, 167, 170, 171, 171, 174, 176, 182, 190], "ζ = 1": [18, 24, 28, 29, 30, 44, 53, 59, 72, 75, 77, 79, 86, 94, 108, 115, 115, 120, 128, 130, 154, 155, 168, 169, 171, 171, 174, 176, 183, 189]}, "(0, 0, ζ)": {"ζ = 0": [0, 0, 0, 19, 30, 42, 46, 47, 68, 69, 73, 86, 94, 99, 103, 105, 114, 116, 120, 128, 153, 155, 167, 169, 171, 171, 175, 175, 180, 190], "ζ = 1/4*": [13, 20, 21, 31, 38, 40, 46, 49, 64, 68, 74, 85, 91, 102, 105, 108, 115, 117, 130, 130, 153, 157, 167, 168, 171, 172, 175, 175, 182, 189], "ζ = 1/2": [20, 20, 32, 32, 36, 36, 50, 50, 74, 74, 83, 83, 90, 90, 109, 109, 116, 116, 136, 136, 155, 155, 168, 168, 171, 171, 174, 174, 186, 186]}}, "density_of_states": {"bin_width_cm-1": 10, "percent_of_modes": [0, 1, 2, 6, 6, 7, 6, 7, 6, 5, 6, 5, 4, 5, 3, 5, 7, 12, 5, 0]}, "mean_frequency_cm-1": 108, "mean_frequency_by_element_cm-1": {"Cu": 134, "As": 104, "Te": 101}, "debye_temperature_of_the_mean_frequency_K": 208, "widest_gap_cm-1": 0, "zero_point_energy_meV_per_atom": 20.2, "vibrational_free_energy_meV_per_atom": {"50 K": 19, "100 K": 11, "200 K": -18, "298 K": -59, "600 K": -230, "1000 K": -516}, "vibrational_entropy_J_per_K_mol_atoms": {"50 K": 8.6, "100 K": 20.0, "200 K": 35.3, "298 K": 44.9, "600 K": 62.1, "1000 K": 74.8}, "isochoric_heat_capacity_J_per_K_mol_atoms": {"50 K": 12.5, "100 K": 20.0, "200 K": 23.5, "298 K": 24.3, "600 K": 24.8, "1000 K": 24.9}, "isochoric_specific_heat_at_298_K_J_per_g_K": 0.233, "mean_on_site_force_constant_N_per_m": {"Cu": 78, "As": 55, "Te": 95}, "rms_displacement_along_one_axis_at_298_K_Å": null, "rms_displacement_along_one_axis_at_0_K_Å": null, "rms_displacement_by_axis_at_298_K_Å": null}, "structure": {"cell": {"a": 4.219, "b": 18.825, "c": 7.006}, "sites": [["Cu", "4a", 0, 0.0549, 0], ["As", "4a", 0, 0.3378, 0.0384], ["Te", "4a", 0, 0.0695, 0.6388], ["Te", "4a", 0, 0.2683, 0.4022], ["Te", "4a", 0, 0.3881, 0.6333]], "relaxed_in": "r²SCAN+rVV10", "starting_structure": "a calculated one from the Alexandria database"}, "ground_state": {"method": "r²SCAN+rVV10", "program": "dft", "energy_above_hull_meV_per_atom": 56, "magnetic_order": "none"}, "notes_on_the_results": {"notes": ["With so small a gap the electrons are smeared by 0.15 eV, as a metal's are, which can put some of them across it.", "No mode is imaginary at the wavevectors that were calculated. Between them the interpolation dips to 10i cm⁻¹ in a few modes, which is probably its own error.", "The zone's boundary is listed only where a wave doubles the cell. The softest mode there has 59% of its kinetic energy on Te, 27% on As and 14% on Cu, and moves the atoms mostly along a. As moves furthest.", "The spectrum has no gap wider than 6 cm⁻¹.", "The displacements are unsettled and may be far off, and the sums at 50 to 200 K are less sure than the rest, since they rest on the longest waves, which the interpolation makes too soft.", "It's calculated as a metal, without LO–TO splitting, so if the real crystal has a gap, the top of each band of modes may be too low.", "The dispersion's lines are in the reciprocal axes of the conventional cell, and run from Γ up to the wave that doubles the primitive cell. A point with * is interpolated, which is least sure for the lowest branches, and can make a real mode imaginary. On a superlattice under 10 Å across, a low mode with * can be off by half or more, as one was in our test of HfVGe. Here the interpolation may well make the lowest modes too soft. Without the LO–TO splitting, its longitudinal modes may be too low at ζ = 0, and any interpolated point is less sure."]}, "run_times": {"this_property": ["r²SCAN+rVV10 single point, 112 runs: from 26 s (10 atoms, 256 k-points) to 6.0 min (20 atoms, 384 k-points) on 16 vCPUs, summing to 4.1 h.", "phonopy, phonon spectrum and thermal properties from given force constants (10 atoms): 2 s on 4 vCPUs (AMD EPYC).", "phonopy, phonon density of states from given force constants (10 atoms): 1 s on 4 vCPUs (AMD EPYC).", "phonopy, phonon dispersion from given force constants (10 atoms): 1 s on 4 vCPUs (AMD EPYC).", "Together these used 66 vCPU-hours."]}}